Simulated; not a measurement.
{"formula": "SrF2", "space_group": "Fm-3m", "property": "Seebeck coefficient against doping and temperature", "of": {"carriers": "electrons"}, "method": {"name": "Boltzmann equation at a constant relaxation time, on HSE06's bands with spin–orbit coupling, as our own script fitted them to its levels and r²SCAN's", "program": "The DFT code and BoltzTraP2 26.3.1"}, "notes": ["BoltzTraP2 interpolated the bands from 144 k-points that symmetry leaves distinct, and misses further points near the edges by about 1 meV.", "Each mass is that of one parabolic band with as many electrons and the same conductivity or Seebeck coefficient.", "While one sign of carrier conducts, the coefficient depends on how the relaxation time changes with energy, and not on its length. The second set of values has scattering in proportion to the density of states, which in doped crystals missed measurements by more, nearly always falling short, and sometimes had the wrong sign.", "The highest power factor is sought among the dopings of 10¹⁷ to 10²¹ per cm³ that give the coefficient the carriers' own sign, and leave the Fermi level within 0.5 eV of the gap.", "Doping only moves the Fermi level in the static crystal's bands, which is crude at 10²¹ per cm³. Phonon drag and polarons are left out, and whether the crystal can be so doped or so heated isn't calculated.", "The remaining notes are on the crystal's structure and ground state.", "The gap of a halide in r²SCAN is typically 25 to 35% too narrow, by our tests."], "caution": "Some of these results are doubtful; see the notes after them.", "structure": {"cell": {"a": 5.791}, "sites": [["Sr", "4a", 0, 0, 0], ["F", "8c", 0.25, 0.25, 0.25]], "relaxed_in": "r²SCAN", "starting_structure": "a measured one from the Crystallography Open Database"}, "values": {"net_doping_per_cm3": [1e+18, 1e+19, 1e+20, 1e+21], "seebeck_coefficient_microvolt_per_K": {"300 K": [-410, -218, -71, null], "600 K": [-499, -303, -128, null], "900 K": [-552, -355, -170, null]}, "seebeck_coefficient_with_scattering_by_density_of_states_microvolt_per_K": {"300 K": [-361, -176, -47, null], "600 K": [-452, -258, -92, null], "900 K": [-504, -308, -129, null]}, "conductivity_over_relaxation_time_1e18_per_ohm_m_s": {"300 K": [0.054, 0.53, 5.2, null], "600 K": [0.053, 0.53, 5.2, null], "900 K": [0.052, 0.52, 5.1, null]}, "fermi_level_above_the_conduction_band_bottom_eV": {"300 K": [-0.06, 0.01, 0.15, null], "600 K": [-0.17, -0.04, 0.13, null], "900 K": [-0.3, -0.12, 0.1, null]}, "conductivity_mass_in_electron_masses": {"300 K": [0.53, 0.53, 0.54, null], "600 K": [0.53, 0.54, 0.55, null], "900 K": [0.54, 0.55, 0.55, null]}, "seebeck_mass_in_electron_masses": {"300 K": [0.52, 0.52, 0.52, null], "600 K": [0.52, 0.52, 0.53, null], "900 K": [0.52, 0.53, 0.53, null]}, "highest_power_factor_over_relaxation_time_1e10_W_per_m_K2_s": {"300 K": 3.0, "600 K": 8.4, "900 K": 15}, "doping_at_that_power_factor_per_cm3": {"300 K": 3e+19, "600 K": 9e+19, "900 K": 2e+20}, "seebeck_coefficient_at_that_power_factor_microvolt_per_K": {"300 K": -131, "600 K": -132, "900 K": -135}, "gap_of_these_bands_eV": 9.02}, "ground_state": {"method": "r²SCAN", "program": "dft", "energy_above_hull_meV_per_atom": 0, "magnetic_order": "none"}, "notes_on_the_results": {"notes": ["The bands are r²SCAN's, corrected by a fit to HSE06's own levels at 58 k-points. Near the edges the fit misses a point that is left out of it by about 1 meV, on average.", "The bands have a gap of 9.02 eV, against a gap of 7.61 eV in r²SCAN with spin–orbit coupling.", "Within 0.3 eV of their bottom, the conduction bands have minima at Γ (one valley).", "A null Seebeck coefficient at one doping is where the Fermi level would lie over 0.5 eV beyond the gap, which wasn't calculated."], "on_the_method": {"known_error": "In our only tests with gaps over 1 eV in r²SCAN, on three oxides and TiCoSb, whose gaps reach 2.2 eV, it fell short of all 14 measured coefficients, typically by a third."}}, "run_times": {"this_property": ["r²SCAN+SOC single point with band energies, 5 runs (3 atoms, 6×6×6 k-mesh): from 5 s (bands at 35 k-points) to 7 s (bands at 6 k-points) on 4 vCPUs (AMD EPYC), summing to 29 s.", "Gaussian-process model of a hybrid's correction to the bands, 3 runs: 1 s each on 4 vCPUs (AMD EPYC), summing to 3 s.", "HSE06+SOC single point with band energies, 2 runs (3 atoms, 5×5×5 k-mesh, light settings): 14 s (bands at 20 k-points) and 22 s (bands at 28 k-points) on 16 vCPUs (AMD EPYC).", "BoltzTraP2, band interpolation and Boltzmann transport (3 atoms, 6 bands, 144 irreducible k-points): 13 s on 4 vCPUs (AMD EPYC).", "BoltzTraP2, band interpolation and search for valleys (3 atoms, 6 bands, 144 irreducible k-points): 7 s on 4 vCPUs (AMD EPYC).", "Together these used 13 vCPU-minutes."]}}